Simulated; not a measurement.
{"material": "amorphous SiO₂/largely crystalline HfO₂ with an oxide layer of 75% Pm and 25% Sn", "family": "dipole layers between amorphous silica and largely crystalline hafnia", "design": {"dopant": "Sn", "codopant": "Pm", "share": 75}, "added_cations_1e14_per_cm2": {"Pm": 5.44, "Sn": 1.81}, "method": "Learned potentials made this structure. NEP89 quenched the two films, and PET-MAD relaxed them, and then, with every mass set to 25 u, melted the middle of the stack at 5000 K, held it at 3200 K for 4.5 ps, cooled it to 1400 K in 9 ps and then to 100 K, and relaxed it. r²SCAN in our DFT code at 500 eV (PAW, Γ point, dipole correction) then relaxed it for up to 12 steps, towards 0.12 eV/Å. Atoms tagged 0 stayed where the potentials put them, and those tagged 2 moved as one body. The undoped stacks' and crystalline oxides' values were calculated beforehand in our DFT code, with the same PAW files. A threshold shift is the vacuum step of a blank, which is the same stack with a layer of HfO₂, less this stack's. The learned potential is poor for open 4f shells, so it melted La in place of Pm, and only the DFT relaxation tells the two apart. There Pm is trivalent, with its 4f electrons held in the core, so their levels are left out of the gap.", "check_against_measurements": "This method missed its check: for six elements, differences between mean shifts were 0.32 V off, where 0.25 was allowed and predicting no change gives 0.44. That supports a large change's direction, and not its size. The other quantities are unchecked. No measured shift was compared for Pm. No measured shift was compared for Sn.", "limits": "There is no silicon channel, gate metal or fixed charge, and the layer was put at the interface by hand. The potentials have no explicit long-range electrostatics. PET-MAD's energies favour large dipoles more than r²SCAN's do, so it probably exaggerates differences between layers. The slab's free faces can set its gap. The melt's height is fixed by an assumed volume for each oxide, which the added thickness mostly repeats.", "note": "This is one small glass. Its step scatters from glass to glass by 0.6 to 1.2 V, depending on the layer, so only the mean of many is a prediction. A state's shares are as our DFT code divides it among the atoms, and another division would give other shares.", "caution": "Some of these results are doubtful; see the notes after them.", "zero_of_the_shifts": "The blank only adds HfO₂ to HfO₂, which should shift nothing, yet its vacuum step lies 0.26 ± 0.05 V from that of the stack with no layer, for an unknown cause. So the zero of these shifts is unsure by about that much, and those from the blank were mostly more negative than the measured ones.", "threshold_shift_of_all_cells_V": {"mean": -0.425, "standard_error": 0.08, "cells": 123, "mean_from_the_stack_with_no_layer": -0.168}, "r2SCAN": {"vacuum_step_hafnia_less_silica_eV": 0.735, "slab_gap_eV": 3.175, "highest_filled_state_shares": {"Si": 0.0, "O": 0.94, "Hf": 0.06, "Pm": 0.0, "Sn": 0.0}, "lowest_empty_state_shares": {"Si": 0.01, "O": 0.57, "Hf": 0.14, "Pm": 0.01, "Sn": 0.27}, "threshold_shift_V": -1.131, "largest_force_left_eV_per_angstrom": 0.105, "dopants": {"Pm": {"effective_coordination_number": 5.19, "oxygen_bond_angstrom": 2.347, "share_of_its_oxygens_on_Si": 0.58, "share_of_its_oxygens_on_Hf": 0.58}, "Sn": {"effective_coordination_number": 4.76, "oxygen_bond_angstrom": 2.025, "share_of_its_oxygens_on_Si": 0.2, "share_of_its_oxygens_on_Hf": 0.9}}, "Si_O_Si_bridges": 40, "oxygens_on_one_Si": 16, "O_O_bonds": 0}, "structure_from_the_learned_potentials": {"cell_angstrom": [10.5, 10.5, 31.0], "elements": "Si O O Si Si Si Si O O Si Si O Si O O O O O O Si O O Si O O O O Si O Si O Si O O O O O O Si O O O Si O Si O Si Si O Si O Si Si O O Si O O O O O O O Si O Si O O O O O O O O O O Hf O O O O O O Hf Hf O Hf Hf Hf Hf O Hf O O Hf Hf Hf O O O O O O Hf Hf O O O O O O O Hf O O Hf O O O O O Hf O Hf O O O O O O O Hf O Hf O Hf Hf O O O Hf O Hf Hf O O O Pm O O Pm Pm Sn O Pm Pm O O Sn O O O O O Pm", "tags": "111001111100101010001101100110101000101010111000011100101001101101110101111211211211111112111211211121221121112122111221211122121221121121112211111111111111111111111", "positions_angstrom": [[10.004, 9.32, 13.916], [3.329, 3.377, 15.809], [4.021, 7.611, 11.208], [3.596, 3.694, 6.801], [5.059, 10.08, 8.621], [5.972, 6.398, 17.624], [2.385, 2.28, 15.056], [8.92, 1.688, 12.838], [10.166, 10.395, 9.933], [0.517, 9.46, 10.981], [6.963, 6.134, 8.389], [6.933, 4.547, 8.679], [7.477, 7.092, 11.3], [4.485, 0.013, 5.411], [8.18, 3.43, 10.912], [4.47, 0.942, 7.925], [7.425, 8.621, 11.624], [0.477, 1.61, 8.068], [4.698, 9.013, 7.473], [1.615, 8.083, 7.26], [3.985, 5.791, 13.101], [10.098, 5.713, 9.494], [4.222, 6.594, 6.754], [3.206, 1.445, 13.932], [7.196, 2.761, 15.574], [10.227, 4.294, 7.41], [6.672, 10.283, 8.788], [3.623, 9.172, 11.268], [4.215, 9.868, 15.295], [5.058, 1.201, 6.408], [0.267, 7.918, 14.176], [3.952, 9.093, 6.01], [8.98, 6.461, 11.683], [4.401, 7.62, 5.473], [2.312, 8.982, 6.051], [0.42, 6.954, 7.188], [10.292, 9.778, 12.364], [8.428, 6.353, 7.686], [4.319, 3.768, 9.956], [5.656, 6.439, 7.496], [0.438, 7.874, 10.645], [4.059, 3.789, 8.349], [4.32, 0.254, 13.95], [3.07, 3.378, 11.005], [7.209, 3.27, 9.624], [4.502, 2.638, 5.957], [7.608, 0.792, 7.889], [0.862, 3.185, 7.885], [8.03, 2.126, 8.76], [10.391, 6.402, 10.877], [2.21, 6.081, 15.529], [1.492, 3.844, 10.89], [9.959, 5.845, 7.927], [2.048, 3.235, 6.785], [6.336, 6.228, 12.09], [10.395, 0.1, 8.322], [7.054, 6.975, 9.738], [1.39, 3.783, 9.312], [3.802, 5.15, 6.153], [4.553, 9.892, 10.135], [2.119, 9.684, 10.934], [8.996, 0.065, 7.46], [5.825, 6.09, 19.221], [4.697, 6.206, 11.749], [0.916, 9.347, 8.061], [9.257, 3.081, 12.122], [5.695, 2.843, 10.169], [4.626, 5.278, 10.414], [6.688, 1.162, 6.573], [1.095, 3.068, 14.491], [2.917, 7.122, 7.669], [4.69, 5.788, 16.812], [4.065, 0.077, 21.644], [1.438, 3.772, 21.025], [9.604, 2.512, 20.552], [6.811, 0.419, 25.589], [9.824, 8.267, 19.772], [0.768, 2.024, 18.665], [8.741, 6.196, 23.949], [2.582, 10.245, 18.635], [9.433, 5.15, 15.605], [10.005, 4.155, 23.208], [4.62, 1.12, 17.795], [9.246, 0.917, 19.272], [7.375, 8.683, 15.719], [9.022, 7.947, 16.448], [0.354, 3.868, 19.355], [5.077, 7.161, 20.976], [0.293, 2.496, 22.232], [5.339, 5.996, 24.459], [9.196, 7.666, 21.81], [5.641, 2.49, 22.674], [9.925, 5.426, 20.719], [3.651, 9.587, 24.417], [6.06, 10.413, 20.743], [10.403, 6.068, 22.637], [7.678, 7.774, 23.243], [4.001, 2.807, 21.371], [6.481, 10.305, 16.517], [4.712, 9.018, 19.648], [6.723, 4.997, 25.433], [0.999, 8.506, 20.929], [0.443, 7.696, 23.713], [5.571, 10.038, 24.399], [2.644, 9.632, 20.555], [6.59, 8.576, 21.523], [7.485, 2.862, 23.499], [6.056, 6.451, 22.626], [0.967, 4.824, 17.676], [4.025, 5.384, 20.856], [2.063, 2.659, 23.334], [3.216, 8.272, 16.975], [2.815, 0.73, 23.161], [6.137, 8.066, 24.569], [1.078, 5.392, 11.493], [6.714, 1.748, 17.285], [7.238, 0.373, 19.136], [6.456, 0.451, 22.782], [4.697, 4.282, 23.436], [8.346, 7.002, 19.117], [3.584, 6.727, 24.961], [2.995, 4.284, 22.312], [0.347, 7.312, 18.275], [4.611, 9.561, 17.514], [8.62, 9.453, 23.86], [9.964, 0.987, 23.304], [6.702, 4.386, 21.084], [8.976, 2.583, 25.538], [8.741, 1.602, 17.412], [1.912, 5.822, 22.926], [4.531, 1.473, 23.985], [9.434, 6.122, 17.355], [1.953, 1.259, 16.275], [8.253, 1.111, 24.42], [9.244, 10.061, 20.852], [10.262, 9.489, 22.594], [8.377, 4.238, 24.634], [1.543, 0.71, 21.39], [3.47, 7.984, 21.884], [6.21, 3.354, 18.321], [2.534, 7.854, 23.717], [1.53, 9.786, 23.465], [5.101, 3.734, 19.897], [2.87, 4.882, 16.967], [8.36, 9.457, 14.077], [0.052, 10.421, 14.963], [10.14, 9.814, 18.487], [0.994, 9.039, 16.76], [9.022, 4.402, 18.521], [6.365, 7.3, 14.73], [9.534, 2.088, 15.272], [7.335, 0.23, 12.076], [2.682, 1.701, 18.096], [5.994, 8.003, 17.338], [4.013, 7.448, 14.84], [7.191, 4.925, 14.748], [3.917, 9.6, 12.797], [9.097, 4.184, 13.272], [8.022, 5.244, 20.013], [5.756, 0.775, 13.505], [3.288, 3.563, 18.63], [7.302, 5.782, 16.963], [0.312, 2.965, 11.552], [6.082, 1.95, 20.76], [0.573, 5.51, 14.081]]}, "structure_after_r2SCAN": {"cell_angstrom": [10.5, 10.5, 31.0], "elements": "Si O O Si Si Si Si O O Si Si O Si O O O O O O Si O O Si O O O O Si O Si O Si O O O O O O Si O O O Si O Si O Si Si O Si O Si Si O O Si O O O O O O O Si O Si O O O O O O O O O O Hf O O O O O O Hf Hf O Hf Hf Hf Hf O Hf O O Hf Hf Hf O O O O O O Hf Hf O O O O O O O Hf O O Hf O O O O O Hf O Hf O O O O O O O Hf O Hf O Hf Hf O O O Hf O Hf Hf O O O Pm O O Pm Pm Sn O Pm Pm O O Sn O O O O O Pm", "tags": "111001111100101010001101100110101000101010111000011100101001101101110101111211211211111112111211211121221121112122111221211122121221121121112211111111111111111111111", "positions_angstrom": [[10.286, 9.252, 13.945], [3.548, 3.328, 16.124], [3.89, 7.701, 11.057], [3.596, 3.694, 6.801], [5.059, 10.08, 8.621], [6.484, 6.516, 17.73], [2.704, 2.263, 15.195], [9.103, 1.897, 13.078], [10.157, 10.396, 9.935], [0.526, 9.491, 11.0], [6.963, 6.134, 8.389], [6.933, 4.547, 8.679], [7.412, 7.207, 11.259], [4.485, 0.013, 5.411], [8.243, 3.396, 10.982], [4.47, 0.942, 7.925], [7.546, 8.747, 11.476], [0.477, 1.61, 8.068], [4.698, 9.013, 7.473], [1.615, 8.083, 7.26], [3.796, 6.089, 13.092], [10.145, 5.77, 9.493], [4.222, 6.594, 6.754], [3.588, 1.466, 14.11], [7.779, 2.915, 15.668], [10.227, 4.294, 7.41], [6.672, 10.283, 8.788], [3.609, 9.269, 11.257], [4.802, 9.787, 15.194], [5.058, 1.201, 6.408], [0.475, 7.801, 13.919], [3.952, 9.093, 6.01], [8.86, 6.459, 11.6], [4.401, 7.62, 5.473], [2.312, 8.982, 6.051], [0.42, 6.954, 7.188], [10.362, 9.894, 12.405], [8.428, 6.353, 7.686], [4.344, 3.818, 9.968], [5.656, 6.439, 7.496], [0.404, 7.903, 10.738], [4.059, 3.789, 8.349], [4.635, 0.226, 13.889], [3.089, 3.416, 11.004], [7.249, 3.283, 9.668], [4.502, 2.638, 5.957], [7.608, 0.792, 7.889], [0.862, 3.185, 7.885], [8.03, 2.126, 8.76], [10.336, 6.424, 10.922], [2.718, 6.113, 15.605], [1.516, 3.876, 10.884], [9.959, 5.845, 7.927], [2.048, 3.235, 6.785], [6.182, 6.532, 12.107], [10.395, 0.1, 8.322], [6.975, 7.005, 9.711], [1.39, 3.783, 9.312], [3.802, 5.15, 6.153], [4.508, 9.972, 10.108], [2.104, 9.782, 10.938], [8.996, 0.065, 7.46], [6.425, 6.249, 19.336], [4.575, 6.372, 11.724], [0.916, 9.347, 8.061], [9.392, 3.212, 12.207], [5.722, 2.917, 10.196], [4.596, 5.333, 10.46], [6.688, 1.162, 6.573], [1.449, 3.08, 14.58], [2.917, 7.122, 7.669], [5.177, 5.9, 16.959], [4.666, 0.355, 21.768], [2.011, 4.093, 21.182], [10.204, 2.777, 20.694], [7.406, 0.728, 25.727], [10.408, 8.56, 19.91], [1.332, 2.32, 18.748], [9.336, 6.504, 24.087], [3.13, 10.47, 18.738], [10.088, 5.382, 15.707], [10.6, 4.464, 23.345], [5.087, 1.274, 17.669], [9.799, 1.204, 19.382], [7.807, 8.69, 15.894], [9.588, 8.161, 16.508], [0.906, 4.127, 19.544], [5.65, 7.432, 21.113], [0.887, 2.814, 22.402], [5.934, 6.304, 24.596], [9.783, 7.977, 21.949], [6.239, 2.803, 22.809], [10.484, 5.728, 20.866], [4.246, 9.895, 24.555], [6.63, 10.69, 20.885], [10.998, 6.378, 22.781], [8.272, 8.082, 23.38], [4.589, 3.106, 21.524], [7.018, 10.407, 16.607], [5.265, 9.271, 19.742], [7.318, 5.305, 25.57], [1.58, 8.796, 21.064], [1.038, 8.005, 23.85], [6.166, 10.346, 24.536], [3.224, 9.919, 20.689], [7.162, 8.868, 21.657], [8.08, 3.17, 23.637], [6.646, 6.738, 22.751], [1.504, 5.17, 17.913], [4.598, 5.68, 20.975], [2.658, 2.967, 23.471], [3.623, 8.487, 16.985], [3.41, 1.039, 23.299], [6.732, 8.375, 24.707], [1.064, 5.412, 11.509], [7.25, 1.875, 17.366], [7.788, 0.662, 19.236], [7.051, 0.76, 22.919], [5.292, 4.591, 23.573], [8.928, 7.308, 19.238], [4.18, 7.036, 25.098], [3.595, 4.596, 22.451], [0.904, 7.628, 18.378], [5.05, 9.706, 17.597], [9.215, 9.761, 23.998], [10.559, 1.296, 23.442], [7.286, 4.622, 21.2], [9.571, 2.891, 25.676], [9.308, 1.764, 17.462], [2.507, 6.13, 23.064], [5.126, 1.782, 24.123], [10.056, 6.359, 17.484], [2.249, 1.208, 16.382], [8.848, 1.42, 24.557], [9.825, 10.366, 20.972], [10.853, 9.803, 22.735], [8.972, 4.547, 24.772], [2.154, 1.002, 21.521], [4.072, 8.279, 22.022], [6.697, 3.468, 18.392], [3.13, 8.163, 23.854], [2.125, 10.094, 23.603], [5.682, 3.967, 20.005], [3.33, 5.036, 17.13], [8.644, 9.445, 14.158], [0.412, 10.328, 14.983], [10.702, 10.107, 18.617], [1.449, 9.351, 16.917], [9.568, 4.68, 18.684], [6.83, 7.24, 14.884], [9.98, 2.034, 15.304], [7.812, 0.201, 12.306], [3.197, 1.923, 18.096], [6.398, 8.12, 17.441], [4.53, 7.452, 14.978], [7.946, 5.081, 14.965], [3.972, 9.657, 12.782], [9.461, 4.427, 13.256], [8.584, 5.572, 20.163], [5.982, 0.782, 13.263], [3.844, 3.744, 18.779], [7.876, 6.017, 17.089], [0.383, 2.951, 11.544], [6.639, 2.217, 20.882], [1.158, 5.58, 14.078]]}, "notes_on_the_results": {"known_limit": "Where our DFT code holds a lanthanide's 4f shell in the core, it uses pslibrary's PAW files with an added f projector. That projector was set by agreement with VASP, so a repeat in VASP isn't wholly independent. "}, "run_times": ["melt and quench of 2 cells with the learned potential PET-MAD, 64 runs (165 atoms): 2,199 to 6,314 s each on 4 vCPUs (AMD EPYC, Intel Xeon).", "r²SCAN relaxation in our DFT code, 126 runs (165 atoms): 157 to 1,215 s each on 16 vCPUs (AMD EPYC, Intel Xeon).", "HSE06 single point in our DFT code, 4 runs (165 atoms): 413 to 1,012 s each on 16 vCPUs (AMD EPYC, Intel Xeon)."]}